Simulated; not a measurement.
{"formula": "MnGa2Se2S2", "space_group": "P1", "property": "surface energy and band edges", "of": {"face": "(0 1 -1)", "terminations": ["Mn, with S at 0.55 Å beneath it as cut", "Se, with Ga at 0.66 Å beneath it as cut"]}, "method": {"name": "r²SCAN on a slab", "program": "dft"}, "notes": ["The cut breaks 6.0 Mn–Se (2.54 to 2.55 Å) and 3.0 Ga–S (2.29 Å) bonds per nm², for the two new faces together.", "The slab's two sides differ, so its energy and stress are their means, and any pair of numbers is in the order of the terminations.", "The slab is bare and stoichiometric. A learned potential (PET-OMat) chose its cut.", "The remaining notes are on the crystal's structure and ground state.", "r²SCAN can choose the wrong magnetic order, or give one to a crystal that really has none."], "caution": "Some of these results are doubtful; see the notes after them.", "values": {"mean_surface_energy_J_per_m2": null, "ionisation_energy_eV": null, "electron_affinity_eV": null}, "structure": {"cell": {"a": 5.564, "b": 5.599, "c": 6.543, "alpha": 114.47, "beta": 114.74, "gamma": 90.1}, "sites": [["Mn", "1a", 0, 0, 0], ["Ga", "1a", 0.259, 0.7622, 0.4985], ["Ga", "1a", 0.4981, 0.5199, 0.9971], ["Se", "1a", 0.1149, 0.1455, 0.726], ["Se", "1a", 0.8683, 0.4003, 0.2699], ["S", "1a", 0.387, 0.8766, 0.2546], ["S", "1a", 0.6096, 0.6309, 0.7425]], "relaxed_in": "r²SCAN", "starting_structure": "a calculated one from the Open Quantum Materials Database", "slab": {"atoms": 70, "thickness_A": 24.6, "surface_cell": {"a": 5.56, "b": 12.04, "gamma": 89.7}}}, "ground_state": {"method": "r²SCAN", "program": "dft", "energy_above_hull_meV_per_atom": 5, "magnetic_order": "antiferromagnetic"}, "notes_on_the_results": {"notes": ["As cut, the slab has an electric field inside, from a polar cut or from charge that passes between its sides, and it wasn't relaxed. Another termination of this face needn't have one. Such a field tilts a slab's levels, and makes its energy depend on its thickness. So its figures are unreliable, and none is given as a value.", "The remaining notes are on the crystal's structure and ground state.", "Without a U, the gap in r²SCAN of a compound with moments on an open d shell can be several times too narrow."], "on_the_method": {"known_error": "None applies, since it gives no value."}}, "run_times": {"this_property": ["The learned potential PET-OMat, first guess at the structure, which DFT may not use (14 atoms): 7 s on 4 vCPUs (Intel Xeon).", "The learned potential PET-OMat, screening and relaxations of candidate slabs, 6 runs (at most 96 atoms): from 46 s (1 face) to 5.8 min (14 faces) on 16 vCPUs (AMD EPYC), summing to 15 min.", "r²SCAN single point, 32 runs (spin-polarised): from 12 s (14 atoms, 40 k-points) to 15 min (70 atoms, 54 k-points, cell with vacuum) on 16 vCPUs (Intel Xeon), summing to 2.4 h.", "r²SCAN single point with band energies (14 atoms, 24 k-points, bands at 1 k-point, spin-polarised): 30 s on 4 vCPUs (Intel Xeon).", "HSE06 single point with band energies (14 atoms, 24 k-points, bands at 5 k-points, spin-polarised): 74 s on 16 vCPUs (Intel Xeon).", "Together these used 43 vCPU-hours.", "These runs were for 10 cuts of its faces together."]}}